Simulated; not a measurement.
{"formula": "PdAuF5", "space_group": "P-1", "property": "relaxed structure and formation energy", "method": {"name": "r²SCAN", "program": "our DFT code", "known_error": "On oxides and halides in our tests, it missed measured formation enthalpies by 0.07 eV per atom and volumes by 1% on average. Its competing phases and elements may have used any of our builds. Put on one zero, their energies agreed within 0.13 meV per atom in nine of ten, but about one magnetic run in fifty ended in another state."}, "notes": ["The values with spin–orbit coupling rest on a further run, with no atom moved and the spins started along c. All the others leave it out. In our tests on six compounds, our DFT code and VASP differed by 0.01 eV per atom on average in the coupling's effect on the formation energy.", "In our tests the cohesive energies of 22 transition metals missed by 0.4 eV per atom on average, and a compound carries its elements' errors in proportion.", "A label such as F1 counts that element's sites, in the structure's order.", "The formation energy is relative to fcc Pd (ferromagnetic in r²SCAN, unlike the real metal; the moments lower that metal by about 10 meV per Pd atom), fcc Au and F₂ molecules.", "Our list of phases has no other structure of this formula, so none was compared.", "Its gap is called direct or indirect in the zone of the magnetic cell, which is twice as large as the crystal's primitive cell and folds its bands.", "r²SCAN can choose the wrong magnetic order, or give one to a crystal that really has none."], "caution": "Some of these results are doubtful; see the notes after them.", "structure": {"cell": {"a": 4.147, "b": 5.016, "c": 5.571, "alpha": 91.38, "beta": 101.3, "gamma": 110.84}, "sites": [["Pd", "1a", 0, 0, 0], ["Au", "1g", 0, 0.5, 0.5], ["F", "1d", 0.5, 0, 0], ["F", "2i", 0.1455, 0.3907, 0.8242], ["F", "2i", 0.2005, 0.249, 0.3603]], "relaxed_in": "r²SCAN", "before_relaxation": {"source": "a calculated one, made by putting other elements into a structure from the Materials Project or the Crystallography Open Database and relaxing it with the learned potential PET-OMat", "space_group": "P-1", "cell": {"a": 4.108, "b": 5.21, "c": 5.697, "alpha": 91.72, "beta": 98.05, "gamma": 110.12}, "sites": [["Pd", "1a", 0, 0, 0], ["Au", "1g", 0, 0.5, 0.5], ["F", "1d", 0.5, 0, 0], ["F", "2i", 0.1214, 0.3459, 0.8128], ["F", "2i", 0.1774, 0.2386, 0.3232]]}}, "values": {"formation_energy_eV_per_atom": -1.282, "energy_above_hull_meV_per_atom": 27, "cohesive_energy_eV_per_atom": 2.98, "band_gap_eV": 0.56, "gap_is_direct": false, "least_direct_gap_eV": 0.65, "density_g_per_cm3": 6.26, "volume_Å3_per_atom": 15.09, "magnetic_order": "antiferromagnetic", "kind_of_order_is_decided_in_this_method": true, "net_moment_μB_per_formula_unit": 0.0, "formation_energy_with_spin_orbit_eV_per_atom": -1.298, "band_gap_with_spin_orbit_eV": 0.55, "dimensions_of_bonding": 3, "is_polar": false, "nearest_neighbours_Å": {"Au–F": 1.94, "Pd–F": 2.07}, "neighbours": {"Pd": "6 F (2 at 2.07, 2 at 2.16 and 2 at 2.18 Å) [PdF₆ octahedron]", "Au": "4 F (2 at 1.94 and 2 at 1.96 Å) [AuF₄ square]", "F1": "2 Pd at 2.07 Å (180° apart)", "F2": "1 Au at 1.94 Å and 1 Pd at 2.16 Å (Au–F–Pd 135°)", "F3": "1 Au at 1.96 Å and 1 Pd at 2.18 Å (Au–F–Pd 127°)"}, "shortest_distances_of_other_pairs_Å": {"Pd–Au": 3.7}, "lowest_mixture_of_other_formulas": [{"formula": "PdAu2F8", "space_group": "P2_1/c", "share_of_atoms": 0.629, "formation_energy_eV_per_atom": -1.274, "structure_is_from": "the Materials Project"}, {"formula": "PdF3", "space_group": "R-3", "share_of_atoms": 0.343, "formation_energy_eV_per_atom": -1.483, "structure_is_from": "our own calculations"}, {"formula": "Au", "share_of_atoms": 0.029}], "energy_above_that_mixture_meV_per_atom": 27}, "notes_on_the_results": {"notes": ["DFT reaches this structure both by itself and after a learned potential has taken the relaxation's first steps. No distortion of lower symmetry was looked for, except any that an order of spins or orbitals brings, so the crystal may be unstable against one.", "The hull is built from a list of measured and predicted phases of these elements, in the same method. Most of those were relaxed by a learned potential and then loosely by DFT, which in a few left the potential's cell as it was. Where a further search of such a phase's structure and magnetic order ended lower and lowers the hull, that result counts.", "Through its 6 F, Pd shares corners with 2 Pd (Pd–F–Pd 180°) and 4 Au. Through its 4 F, Au shares corners with 4 Pd.", "Without a U, the gap in r²SCAN of a compound with moments on an open d shell can be several times too narrow."]}, "run_times": {"relaxation_and_ground_state": ["Our DFT code, r²SCAN single point, 3 runs (7 atoms): from 9 s (280 k-points, light settings) to 14 s (80 k-points, spin-polarised) on 4 vCPUs (AMD EPYC), summing to 37 s.", "Our DFT code, r²SCAN single point, 20 runs (spin-polarised): from 7 s (7 atoms, 288 k-points, light settings) to 30 s (7 atoms, 840 k-points) on 16 vCPUs (AMD EPYC), summing to 3.8 min.", "Our DFT code, r²SCAN relaxation, 4 runs (spin-polarised): from 13 s (7 atoms, 140 k-points, 7 steps) to 43 s (7 atoms, 360 k-points, 14 steps) on 16 vCPUs (AMD EPYC), summing to 98 s.", "Our DFT code, r²SCAN single point with band energies, 4 runs (14 atoms, spin-polarised): from 10 s (72 k-points, bands at 13 k-points) to 29 s (192 k-points, bands at 319 k-points) on 16 vCPUs (AMD EPYC), summing to 75 s.", "Our DFT code, r²SCAN+SOC single point with band energies (14 atoms, 72 k-points, bands at 13 k-points): 80 s on 16 vCPUs (AMD EPYC).", "Together these used 2.2 vCPU-hours."]}}